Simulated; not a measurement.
{"material": "amorphous Zn₀.₈Hf₀.₂O₁.₂ on GaN", "family": "amorphous insulators on GaN and silicon carbide", "design": {"channel": "GaN", "host": "Zn", "guest": "Hf", "share": 0.2, "nitrogen": 0}, "what": "one cell of amorphous Zn₀.₈Hf₀.₂O₁.₂", "formula": "Hf12Zn48O72", "method": "Quenched from the melt with the learned potential PET-MAD, which also gave the vibrations, and relaxed with its cell in r²SCAN (our DFT code). The gap with vibrations is from one snapshot, so its difference from the gap at rest is noisy. A gap is at Γ. It passes over one filled level for every 20 anions, and up to as many empty ones that are spread over fewer than ten atoms. The optical permittivity is from r²SCAN in VASP.", "check_against_measurements": {"summary": "Barriers for holes were compared with 18 photoemission values from three groups, mostly of simple oxides on GaN. A change of insulator within one group's values was 0.63 eV off, against 1.03 eV for predicting no change, but among the metal oxides alone it was hardly better than predicting no change. Barriers for electrons failed the same check (1.6 eV off, no better than no change), and oxynitrides, the interface's own dipole and the other properties are unchecked.", "properties": {"barrier for holes": {"bar": "missed, with an error in a change of 0.63 eV, where 0.5 was allowed and predicting no change gives 1.03", "least_change_taken_as_resolved": "0.65 eV"}}, "failed": {"barrier for electrons": "an error in a change of 1.63 eV, against a bar of 0.50 and 1.60 for predicting no change"}}, "known_limit": "Against 12 measured cases on GaN and SiC, ten of this method's conduction edges were within about 0.8 eV, as often high as low. MgO's was about 3 eV too low, and that of an oxide of Al and Ti 1.5 eV too high. So a change in the barrier for electrons between insulators was no better than predicting none.", "caveats": ["By our own rule, a cell is partly crystallised if its cations' strongest Bragg peak is over half a perfect crystal's. Glassy ones have 0.15 to 0.4 of it, and some lie between.", "The hybrid's gaps of these glasses can miss those of real films by about 2 eV either way. Silica's is 9.9 eV against a measured 8.9 (Afanas'ev and Stesmans, 2000), and MgO's barriers on GaN are 2.3 eV for holes and 0.1 for electrons, against a measured 1.2 and 2.8 (Supardan and colleagues, 2019)."], "quench_ps": 15.3, "partly_crystallised": false, "density_g_cm3": 6.292, "optical_permittivity_zz": 3.957, "gap_ev": {"r2scan": 2.11, "hse06": 3.322, "dielectric_dependent_pbe0": 4.077, "dielectric_dependent_pbe0_with_vibrations": 3.936}, "cations": {"Hf": {"anions_around": 5.833, "median_bond_angstrom": 2.08}, "Zn": {"anions_around": 3.958, "median_bond_angstrom": 1.975}}, "largest_force_left_ev_angstrom": 0.021, "structure_from_learned_potential": {"lattice_angstrom": [[11.919, 0.0, 0.0], [0.0, 11.919, 0.0], [0.0, 0.0, 11.919]], "sites_fractional": [["Zn", 0.4439, 0.5901, 0.1693], ["O", 0.4036, 0.9425, 0.6639], ["Zn", 0.8394, 0.4381, 0.3585], ["Zn", 0.1119, 0.5998, 0.8994], ["O", 0.3019, 0.5048, 0.1815], ["O", 0.0617, 0.7431, 0.8642], ["Hf", 0.1704, 0.5442, 0.5894], ["O", 0.1314, 0.531, 0.7578], ["O", 0.5111, 0.6328, 0.3062], ["O", 0.9776, 0.9425, 0.9501], ["Zn", 0.5026, 0.2106, 0.4039], ["Zn", 0.9034, 0.9905, 0.5794], ["Zn", 0.2731, 0.4359, 0.804], ["O", 0.9251, 0.9398, 0.431], ["O", 0.8083, 0.6869, 0.8469], ["O", 0.8755, 0.9703, 0.1411], ["Zn", 0.2909, 0.1304, 0.0931], ["Zn", 0.6915, 0.1835, 0.191], ["O", 0.0473, 0.1397, 0.7744], ["O", 0.697, 0.8593, 0.3431], ["Zn", 0.8241, 0.8067, 0.4363], ["Zn", 0.0694, 0.7806, 0.7032], ["Zn", 0.4511, 0.0501, 0.2301], ["O", 0.3844, 0.3307, 0.3667], ["Zn", 0.5241, 0.1344, 0.0054], ["Zn", 0.2172, 0.6504, 0.1577], ["Zn", 0.3451, 0.8813, 0.1105], ["O", 0.9038, 0.7166, 0.3295], ["O", 0.3347, 0.2869, 0.104], ["O", 0.3212, 0.7766, 0.8363], ["Zn", 0.8001, 0.7901, 0.722], ["Zn", 0.5576, 0.7884, 0.3052], ["O", 0.3216, 0.4659, 0.6507], ["O", 0.4998, 0.0512, 0.4528], ["Zn", 0.0182, 0.7922, 0.2249], ["O", 0.1689, 0.3478, 0.2681], ["O", 0.1109, 0.3576, 0.6002], ["O", 0.9741, 0.3241, 0.8519], ["O", 0.0306, 0.3503, 0.0861], ["Zn", 0.4979, 0.4282, 0.9562], ["O", 0.9427, 0.7068, 0.1046], ["O", 0.7555, 0.1141, 0.3341], ["O", 0.7678, 0.2807, 0.8769], ["O", 0.1379, 0.6951, 0.2922], ["O", 0.5271, 0.273, 0.9263], ["Zn", 0.4061, 0.9165, 0.4238], ["Hf", 0.8051, 0.016, 0.9863], ["Zn", 0.8585, 0.5783, 0.578], ["O", 0.9204, 0.1447, 0.009], ["O", 0.7349, 0.0379, 0.5532], ["Zn", 0.6828, 0.0106, 0.7078], ["Zn", 0.0095, 0.3101, 0.254], ["Zn", 0.1984, 0.7463, 0.4332], ["O", 0.5345, 0.1904, 0.2385], ["Hf", 0.2006, 0.3874, 0.0894], ["Hf", 0.9008, 0.0298, 0.2911], ["Zn", 0.0145, 0.5971, 0.3617], ["O", 0.852, 0.4863, 0.0098], ["O", 0.8052, 0.0599, 0.8126], ["Zn", 0.9767, 0.5412, 0.1103], ["O", 0.7328, 0.5161, 0.2598], ["Zn", 0.2249, 0.24, 0.5872], ["O", 0.2103, 0.3543, 0.9205], ["O", 0.1487, 0.1433, 0.0258], ["O", 0.8936, 0.2929, 0.4129], ["Hf", 0.6757, 0.7136, 0.9525], ["Hf", 0.466, 0.819, 0.7614], ["O", 0.9328, 0.8799, 0.6923], ["O", 0.3557, 0.7137, 0.0947], ["O", 0.3799, 0.2287, 0.5912], ["Hf", 0.8872, 0.3089, 0.0062], ["Hf", 0.8862, 0.2008, 0.7607], ["O", 0.4938, 0.7847, 0.4721], ["Zn", 0.4508, 0.3296, 0.2035], ["Zn", 0.6494, 0.9918, 0.4177], ["O", 0.8674, 0.4882, 0.7107], ["O", 0.4364, 0.891, 0.2565], ["O", 0.5714, 0.4072, 0.7162], ["O", 0.9682, 0.4775, 0.2636], ["O", 0.2862, 0.0867, 0.2608], ["O", 0.7583, 0.3187, 0.1245], ["Zn", 0.3851, 0.6714, 0.9416], ["Zn", 0.652, 0.4146, 0.575], ["O", 0.1721, 0.7157, 0.5957], ["Zn", 0.2719, 0.4592, 0.3349], ["O", 0.7521, 0.4998, 0.4824], ["Zn", 0.4671, 0.5314, 0.7167], ["Hf", 0.0535, 0.0211, 0.0837], ["O", 0.5676, 0.1205, 0.7357], ["Zn", 0.4149, 0.3791, 0.5363], ["Zn", 0.8032, 0.6905, 0.211], ["Zn", 0.2498, 0.9132, 0.6216], ["O", 0.6735, 0.093, 0.0516], ["Zn", 0.6239, 0.5384, 0.3794], ["O", 0.0161, 0.5589, 0.5177], ["O", 0.6479, 0.5327, 0.9344], ["Hf", 0.773, 0.2002, 0.4978], ["Hf", 0.6989, 0.4804, 0.1007], ["O", 0.1898, 0.9093, 0.0505], ["Zn", 0.0183, 0.9852, 0.7972], ["Zn", 0.1927, 0.8542, 0.8984], ["Zn", 0.4283, 0.6348, 0.4602], ["O", 0.5295, 0.451, 0.1203], ["O", 0.7591, 0.8565, 0.972], ["O", 0.4163, 0.0322, 0.0602], ["O", 0.1347, 0.5543, 0.0472], ["Zn", 0.0104, 0.421, 0.7258], ["Zn", 0.6134, 0.7525, 0.5764], ["O", 0.5265, 0.7683, 0.9154], ["Zn", 0.4578, 0.0893, 0.6181], ["O", 0.6391, 0.8561, 0.7196], ["O", 0.4936, 0.6819, 0.6764], ["O", 0.5158, 0.5018, 0.5036], ["O", 0.6846, 0.6636, 0.1108], ["O", 0.9995, 0.1489, 0.239], ["Zn", 0.117, 0.2261, 0.8897], ["O", 0.0658, 0.9452, 0.2462], ["O", 0.2727, 0.5741, 0.4484], ["O", 0.1563, 0.1587, 0.4576], ["Hf", 0.6247, 0.2676, 0.7884], ["O", 0.2457, 0.9022, 0.458], ["O", 0.7538, 0.2625, 0.66], ["Zn", 0.1704, 0.0137, 0.3571], ["Zn", 0.2524, 0.2254, 0.335], ["Zn", 0.0253, 0.2506, 0.4997], ["O", 0.1585, 0.9194, 0.7472], ["O", 0.6297, 0.2808, 0.4726], ["Zn", 0.7974, 0.5181, 0.8482], ["Zn", 0.9281, 0.7784, 0.957], ["O", 0.7745, 0.7252, 0.5703], ["O", 0.3981, 0.5242, 0.876], ["O", 0.9235, 0.1544, 0.5921]]}, "structure_after_r2scan": {"lattice_angstrom": [[11.985, -0.109, 0.064], [-0.109, 11.978, 0.148], [0.064, 0.148, 11.828]], "sites_fractional": [["Zn", 0.447, 0.5913, 0.1704], ["O", 0.4047, 0.9392, 0.6622], ["Zn", 0.8395, 0.4405, 0.3588], ["Zn", 0.1147, 0.5994, 0.8967], ["O", 0.3032, 0.5085, 0.1816], ["O", 0.0615, 0.7405, 0.8617], ["Hf", 0.1714, 0.5437, 0.587], ["O", 0.1331, 0.5299, 0.7568], ["O", 0.5163, 0.6362, 0.305], ["O", 0.9755, 0.939, 0.9461], ["Zn", 0.5036, 0.212, 0.4038], ["Zn", 0.903, 0.9937, 0.5787], ["Zn", 0.272, 0.4356, 0.8049], ["O", 0.925, 0.9399, 0.4317], ["O", 0.8099, 0.6919, 0.8479], ["O", 0.8784, 0.9689, 0.1406], ["Zn", 0.29, 0.1366, 0.0925], ["Zn", 0.6907, 0.1824, 0.1932], ["O", 0.0482, 0.1429, 0.7709], ["O", 0.6959, 0.8646, 0.3455], ["Zn", 0.8232, 0.8078, 0.4336], ["Zn", 0.0687, 0.7813, 0.7003], ["Zn", 0.4457, 0.0522, 0.2327], ["O", 0.3842, 0.3288, 0.3689], ["Zn", 0.5277, 0.1334, 0.0106], ["Zn", 0.219, 0.6524, 0.1584], ["Zn", 0.3457, 0.8821, 0.1103], ["O", 0.9014, 0.7154, 0.3296], ["O", 0.3311, 0.292, 0.1057], ["O", 0.3196, 0.7685, 0.8322], ["Zn", 0.7992, 0.7943, 0.7191], ["Zn", 0.5573, 0.7937, 0.3052], ["O", 0.3221, 0.4652, 0.6505], ["O", 0.4999, 0.053, 0.4545], ["Zn", 0.0172, 0.7927, 0.2239], ["O", 0.1679, 0.3503, 0.2726], ["O", 0.1114, 0.3594, 0.598], ["O", 0.9745, 0.3239, 0.8509], ["O", 0.0315, 0.3469, 0.0878], ["Zn", 0.4989, 0.427, 0.9565], ["O", 0.9429, 0.7074, 0.1036], ["O", 0.7574, 0.1149, 0.3346], ["O", 0.769, 0.2769, 0.8782], ["O", 0.1374, 0.6987, 0.2908], ["O", 0.5309, 0.2734, 0.9305], ["Zn", 0.4074, 0.9168, 0.4281], ["Hf", 0.804, 0.0145, 0.9883], ["Zn", 0.8585, 0.5812, 0.5755], ["O", 0.9216, 0.1438, 0.0037], ["O", 0.7348, 0.0392, 0.5545], ["Zn", 0.6794, 0.0111, 0.7108], ["Zn", 0.0074, 0.3127, 0.258], ["Zn", 0.1971, 0.7491, 0.431], ["O", 0.5327, 0.1911, 0.2368], ["Hf", 0.1993, 0.3924, 0.0924], ["Hf", 0.9006, 0.0302, 0.2906], ["Zn", 0.0148, 0.5981, 0.3604], ["O", 0.855, 0.485, 0.0078], ["O", 0.8039, 0.0579, 0.8127], ["Zn", 0.9765, 0.5438, 0.1077], ["O", 0.7344, 0.5142, 0.2575], ["Zn", 0.2186, 0.2356, 0.5948], ["O", 0.2068, 0.3549, 0.9242], ["O", 0.1512, 0.1329, 0.0196], ["O", 0.8943, 0.2969, 0.4128], ["Hf", 0.6739, 0.7148, 0.9504], ["Hf", 0.4661, 0.8129, 0.7577], ["O", 0.9354, 0.8808, 0.6906], ["O", 0.3583, 0.7164, 0.0952], ["O", 0.3735, 0.2262, 0.5991], ["Hf", 0.8886, 0.3069, 0.007], ["Hf", 0.886, 0.1998, 0.762], ["O", 0.4928, 0.7841, 0.4728], ["Zn", 0.4497, 0.3299, 0.2039], ["Zn", 0.6485, 0.9943, 0.4201], ["O", 0.8684, 0.4926, 0.7111], ["O", 0.4352, 0.893, 0.2581], ["O", 0.5705, 0.4038, 0.7163], ["O", 0.9696, 0.48, 0.2626], ["O", 0.2847, 0.0917, 0.2623], ["O", 0.7579, 0.3177, 0.124], ["Zn", 0.3844, 0.6674, 0.9434], ["Zn", 0.6504, 0.4137, 0.5731], ["O", 0.1712, 0.7155, 0.594], ["Zn", 0.274, 0.4588, 0.3372], ["O", 0.7522, 0.5022, 0.4816], ["Zn", 0.4675, 0.5268, 0.7169], ["Hf", 0.0561, 0.0103, 0.0777], ["O", 0.5667, 0.1206, 0.7394], ["Zn", 0.4125, 0.3751, 0.5402], ["Zn", 0.805, 0.6858, 0.2085], ["Zn", 0.2514, 0.9101, 0.6204], ["O", 0.6745, 0.0891, 0.0567], ["Zn", 0.6254, 0.5393, 0.3773], ["O", 0.0173, 0.5594, 0.5182], ["O", 0.6495, 0.5329, 0.9325], ["Hf", 0.7729, 0.2013, 0.4975], ["Hf", 0.6999, 0.478, 0.0987], ["O", 0.1876, 0.8991, 0.0496], ["Zn", 0.0221, 0.987, 0.7924], ["Zn", 0.1946, 0.8482, 0.8958], ["Zn", 0.4315, 0.6324, 0.4604], ["O", 0.5305, 0.4519, 0.1214], ["O", 0.7529, 0.858, 0.973], ["O", 0.4115, 0.0351, 0.0615], ["O", 0.1359, 0.5567, 0.0481], ["Zn", 0.0089, 0.4236, 0.7241], ["Zn", 0.615, 0.7533, 0.5735], ["O", 0.5243, 0.7665, 0.9143], ["Zn", 0.4558, 0.0905, 0.6225], ["O", 0.6388, 0.8547, 0.7174], ["O", 0.4975, 0.6772, 0.6762], ["O", 0.5152, 0.4975, 0.501], ["O", 0.6865, 0.6607, 0.1083], ["O", 0.999, 0.152, 0.2474], ["Zn", 0.114, 0.2272, 0.8907], ["O", 0.0651, 0.9458, 0.2454], ["O", 0.2749, 0.5762, 0.4462], ["O", 0.154, 0.1582, 0.4625], ["Hf", 0.6266, 0.2664, 0.7901], ["O", 0.2458, 0.9033, 0.4564], ["O", 0.7551, 0.2627, 0.6601], ["Zn", 0.1681, 0.0147, 0.3571], ["Zn", 0.2498, 0.2266, 0.3387], ["Zn", 0.0259, 0.2532, 0.4987], ["O", 0.1599, 0.9195, 0.7465], ["O", 0.6312, 0.2806, 0.4719], ["Zn", 0.8001, 0.5237, 0.8483], ["Zn", 0.9275, 0.7758, 0.952], ["O", 0.7735, 0.7254, 0.5703], ["O", 0.3978, 0.5215, 0.8784], ["O", 0.9215, 0.1561, 0.5921]]}, "run_times": ["r²SCAN and HSE06 on the channel's crystal in our DFT code (4 atoms): 11 s on 16 vCPUs (Intel Xeon).", "melt, quench and vibrations of the glass with PET-MAD, 6 runs (132 atoms): 2,299 to 7,343 s each on 4 vCPUs (AMD EPYC).", "r²SCAN relaxation of the glass in our DFT code, 6 runs (132 atoms): 140 to 523 s each on 16 vCPUs (AMD EPYC, Intel Xeon).", "levels of the glass in our DFT code, once with HSE06 and twice with dielectric-dependent PBE0, 6 runs (132 atoms): 691 to 1,113 s each on 16 vCPUs (AMD EPYC, Intel Xeon).", "melt and quench of the insulator on the channel with PET-MAD, 10 runs (309 atoms): 831 to 2,383 s each on 16 vCPUs (AMD EPYC, Intel Xeon).", "r²SCAN relaxation of the stack in our DFT code, 10 runs (399 atoms): 593 to 1,968 s each on 16 vCPUs (AMD EPYC, Intel Xeon)."]}